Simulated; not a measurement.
{"title": "HF splitting its H–F bond, from starts over Y and O, on fluorinated bixbyite Y₂O₃(111), with 3.1 bridging F per nm²", "sort": "an etchant's dissociation", "process": "chemical etching, by neutral molecules or atoms in a vacuum, with no ions, light or solvent", "equation": "the surface + HF(g) → F (on 3 Y) + H (on 1 O)", "notation": "A star marks an atom that is bound to the rest of the solid, a dot a dangling bond, and (g) one molecule or atom in the gas.", "surface": "fluorinated bixbyite Y₂O₃(111), with 3.1 bridging F per nm².", "molecules": ["HF, hydrogen fluoride"], "series": [{"series": "A molecule parts over two of the surface's atoms (the proton's relay: none; the surface: fluorinated bixbyite Y₂O₃(111), with 3.1 bridging F per nm²; the atoms to which its halves are drawn: Y and O)", "what_changes": "the etchant", "here": "HF"}, {"series": "A molecule parts over two of the surface's atoms (the etchant: HF; the proton's relay: none; the atoms to which its halves are drawn: a cation and O)", "what_changes": "the surface and its site", "here": "fluorinated bixbyite Y₂O₃(111), with 3.1 bridging F per nm²; Y and O"}], "method": {"slab": "The slab was cut from the bulk crystal, with 3 trilayers, of which the lowest is held. Some of the top layer's O were each exchanged for two F, at places that were sought with the learned potential PET-MAD and ranked in r²SCAN+rVV10. Its back has the same ending, which is held too. For this record DFT relaxed all but the 43 held atoms of the slab's 126 (Y₄₈O₆₆F₁₂), in a periodic cell of 14.97 by 14.97 Å at 120° (1.94 nm²) that is 25 Å high. The cell's sides and the held atoms' places were set beforehand, with our DFT code, another plane-wave PAW code.", "dft": "Plane-wave PAW DFT in VASP 6.6.1, with a cutoff of 500 eV, the Γ point alone, Gaussian smearing of 0.01 eV and a dipole correction. Each gas is one molecule in a box, at the same cutoff. The PAW datasets are VASP's F_GW_new, H_GW, O_GW_new and Y_sv, whose projectors are applied in real space on slabs. Structures were converged on r²SCAN+rVV10's own forces, to 0.03 eV/Å unless a doubt says otherwise, by our optimiser, in which a learned potential only chooses the next point. Each energy is then a single point from a fresh start, with its total moment held at a whole number. Where a closed shell on a slab had orbitals that polarise easily, or a narrow gap, a start with opposed moments was tried too, and a triplet if that won, if the gap was narrow or, in r²SCAN+rVV10, if one atom had filled and empty levels close together. A molecule with a small gap was tried at other total moments. Other methods began from r²SCAN+rVV10's moments, and on a slab kept an open shell's total. The lowest state is given, and that search can miss a lower one. The values in HSE06-D3(BJ), rev-vdW-DF2 and RPBE are such single points on r²SCAN+rVV10's structures, and not those methods' own minima or saddles. RPBE has no dispersion term, so can put a state that dispersion binds, as it does a large adsorbed molecule, far too high. Short launches in RPBE start each run, seed its spins, and print the charges of r²SCAN+rVV10's orbitals, which they then hold still. Their energies and forces, of which VASP can warn, aren't used. HSE06's exact exchange is on VASP's coarser grid (PRECFOCK = Fast), which by an estimate puts about 1% of such cases off by 0.02 to 0.05 eV, or over 10% of a small value.", "search": "Paths were searched with the potential PET-MAD (PET-MAD-S 1.6, learned from r²SCAN without spin), with D3(BJ) added. From 4 choices of reacting atoms it relaxed 80 poses with the bonds half made, tried to climb from 16 of them to saddles, and drove the bonds from 10 other starts, and found 10 paths, repeats included. One of the lowest paths was then tried in DFT. A lower path, or another reaction altogether, may exist. Any barrier between the gas and the path's start wasn't searched for in DFT. Beside those counts, a second search from 40 new starts, with another learned potential, offered DFT no further path.", "zero_point_terms": "They are harmonic, from the vibrations of 10 atoms at and around the reacting bonds, with all the others held. DFT's are from central differences of 0.03 Å, which soften the turning of an X–H, so that a free H₂'s or HF's reads up to about 200i cm⁻¹. "}, "known_errors": ["This sort of step hasn't been checked against measurements. Where 17 saddles from the same search were set against experiments, mostly for small molecules on silicon and metals, r²SCAN+rVV10's energy from the gas was off by 0.38 eV on average (70% of their mean size), and too low in 16. These checks, and any counts of repeated searches, are from calculations in our DFT code, another code. The quickest 26 of 28 steps that were searched afresh in both codes had the same sort of outcome, though in one a search found only a part of the path. Their r²SCAN+rVV10 barriers and other energies differed by a mean 0.018 eV (under 2%), and by at most 0.05 eV but for two reaction energies (0.13 and 0.28 eV), whose searches probably found different products. The other 2 weren't compared.", "In a random 44 steps with a whole barrier, a harder search from another seed moved that by a mean 0.04 eV (3%), and lowered no highest saddle by over 0.05 eV, but in two it found only a barrier 0.3 or 0.5 eV (5 or 48%) higher. Of eight with a partial or stray path, it lowered one by 1.05 eV (75% of those barriers' mean). Of 11 with no barrier, it gave a saddle in one. ", "Energies are electronic ones, extrapolated to no smearing, with no zero-point, thermal or entropy terms and no spin–orbit coupling. They hold for this slab and coverage, and the slab's size wasn't varied for this case."], "reacting_bonds": {"mechanism_searched": "The molecule's F is drawn towards Y, but may end elsewhere. Its H is drawn towards O, but may end elsewhere.", "site_and_mechanism": "over two bonded atoms", "bonds_to_break": ["F127–H128"], "pairs_that_the_search_drew_together": ["Y96–F127", "O112–H128"]}, "outcome": "No barrier was found along this path. DFT followed it downhill to the reacted state. It starts 0.26 eV below the reactants apart, with the gas's nearest atom 2.6 Å from one of the surface's.", "values": [{"quantity": "barrier from the path's start to its end", "definition": "No saddle was found, in r²SCAN+rVV10. The other methods didn't test that.", "eV": {"r²SCAN+rVV10": 0.0}}, {"quantity": "reaction energy", "definition": "The energy of the path's end less that of the reactants apart. It's negative where the step releases energy. The product is the minimum in which this path ends, and may not be the lowest.", "eV": {"r²SCAN+rVV10": -2.39, "HSE06-D3(BJ)": -2.31, "rev-vdW-DF2": -2.19, "RPBE": -1.83}, "agreement": "The slab's 3 methods with dispersion agree on the sign, and span 0.20 eV, or 8% of r²SCAN+rVV10's value. RPBE, without dispersion, has the same sign as r²SCAN+rVV10.", "zero_point_term_to_add_eV": {"r²SCAN+rVV10": 0.09}}], "notes": ["A separate search over sites and conformers found no product of this equation alone that lies more than 0.05 eV below this path's."], "states": {"about": "All of these are r²SCAN+rVV10's, unless a key names another method. An atom's number is its place in the cell, and a bonded neighbour is any atom within about 1.3 times the sum of the covalent radii, which at a saddle can be a mere contact. Energies count from the surface before the step, with any arriving gas far away. Stiff vibrations are the harmonic ones above 1300 cm⁻¹, of the atoms around the reacting bonds alone. A slab's gap and edges are those of the whole thin slab at its k-points, surface states and underside included, so they aren't the material's own. Where a molecule has no bound empty level, its LUMO is a state of its box. The dipole is the whole cell's, and is positive where its positive end is on top. Bader's charges are from VASP's smooth valence density, in basins that critic2 found, and in tests lay up to 0.23 e from those of our DFT code (about 6% of Si's, and 10% of H's). ", "in_order": [{"state": "the surface before the step", "is": "a minimum", "bonded_neighbours_Å": {"Y96": "O94 2.23, O112 2.24, O72 2.25, O91 2.26, O93 2.26, F125 2.86", "O112": "Y100 2.16, Y103 2.21, Y96 2.24"}, "bader_charges_e": {"Y96": 2.2, "O112": -1.45}, "gap_eV": {"r²SCAN+rVV10": 4.25, "HSE06-D3(BJ)": 5.15}, "band_edges_from_the_vacuum_eV": {"r²SCAN+rVV10": {"highest_filled": -6.08, "lowest_empty": -1.84}, "HSE06-D3(BJ)": {"highest_filled": -6.79, "lowest_empty": -1.63}}, "dipole_e_Å": 0.04}, {"state": "the arriving gas", "is": "a molecule of HF", "lengths_Å": {"F127–H128": 0.92}, "stiff_vibrations_per_cm": [4055], "bonded_neighbours_Å": {"F127": "H128 0.92", "H128": "F127 0.92"}, "bader_charges_e": {"F127": -0.77, "H128": 0.77}, "homo_lumo_gap_eV": {"r²SCAN+rVV10": 9.72, "HSE06-D3(BJ)": 10.73}}, {"state": "the path's start", "is": "no minimum, but the point from which DFT's free relaxation began, as the potential's search placed it", "energy_eV": -0.26, "lengths_Å": {"F127–H128": 0.93, "Y96–F127": 4.07, "O112–H128": 2.56}}, {"state": "the path's end", "is": "a minimum", "energy_eV": -2.39, "lengths_Å": {"F127–H128": 4.42, "Y96–F127": 2.43, "O112–H128": 0.97}, "stiff_vibrations_per_cm": [3766], "bonded_neighbours_Å": {"Y96": "O94 2.15, O93 2.25, O72 2.26, O91 2.34, O112 2.48, F127 2.43", "O112": "H128 0.97, Y100 2.40, Y103 2.44, Y96 2.48", "F127": "Y96 2.43, Y97 2.46, Y98 2.47", "H128": "O112 0.97"}, "bader_charges_e": {"Y96": 2.24, "O112": -1.43, "F127": -0.85, "H128": 0.63, "sum over the atoms from the gas": -0.22}, "gap_eV": {"r²SCAN+rVV10": 4.28, "HSE06-D3(BJ)": 5.19}, "dipole_e_Å": 0.01, "other_bonds_since_the_reactants": "Y97–F127 and Y98–F127 formed"}]}, "structures": {"about": "Positions in Å of the reacting groups and the atoms that hold them, with the vacuum along +z. The minima and saddles are r²SCAN+rVV10's. The slab is periodic in its plane, so two bonded atoms may be printed a cell apart.", "the path's start": "O72 -1.75 9.91 10.90; O91 -4.03 10.67 12.53; O93 0.19 10.64 12.85; O94 -1.83 7.80 12.85; Y96 -1.97 10.00 13.16; Y97 -0.21 6.24 13.13; Y98 2.18 9.65 13.14; Y100 -3.85 12.89 13.23; Y103 0.10 12.89 13.43; O112 -1.94 12.12 13.97; F125 -3.89 8.73 14.54; F127 -1.62 10.88 17.12; H128 -1.82 11.48 16.45", "the path's end": "O72 -1.70 9.90 10.91; O91 -3.91 10.65 12.62; O93 0.26 10.83 12.79; O94 -2.04 7.82 12.74; Y96 -1.76 9.91 13.17; Y97 -0.31 6.44 13.16; Y98 2.03 9.44 13.18; Y100 -3.96 12.90 13.15; Y103 0.27 13.00 13.37; O112 -1.89 12.18 14.14; F125 -4.14 8.54 14.68; F127 -0.02 8.62 14.27; H128 -1.99 12.50 15.05"}, "run_times": ["search for the step's paths with the learned potential PET-MAD and D3(BJ) (128 atoms): 929 s on 16 vCPUs (AMD EPYC).", "starts for a second search with the learned potential PET-MAD and D3(BJ) (128 atoms): 492 s on 8 vCPUs (AMD EPYC).", "searches for saddles and their ends with a learned potential, and not DFT (128 atoms): 22 s on one shared H100.", "r²SCAN+rVV10 relaxation in VASP, with the learned potential PET-MAD choosing the steps, 2 runs (126 to 128 atoms): 642 to 1,007 s each on 32 vCPUs (AMD EPYC).", "r²SCAN+rVV10 single point in VASP, after a rough start in RPBE, 4 runs (126 to 128 atoms): 469 to 730 s each on 32 vCPUs (AMD EPYC).", "r²SCAN+rVV10 relaxation of a molecule in VASP, with the learned potential PET-MAD choosing the steps (2 atoms): 112 s on 8 vCPUs (AMD EPYC).", "r²SCAN+rVV10 single point of a molecule in VASP, after a rough start in RPBE (2 atoms): 94 s on 8 vCPUs (AMD EPYC).", "r²SCAN+rVV10 search for saddles and their ends in VASP, with the learned potential PET-MAD choosing the steps (128 atoms): 5,516 s on 32 vCPUs (AMD EPYC).", "search for the lowest product with the learned potential PET-MAD and D3(BJ) (128 atoms): 370 s on 16 vCPUs (AMD EPYC).", "rev-vdW-DF2 single point of a molecule in VASP, after a rough start in RPBE (2 atoms): 34 s on 8 vCPUs (AMD EPYC).", "RPBE single point of a molecule in VASP, after a rough start in RPBE (2 atoms): 20 s on 8 vCPUs (AMD EPYC).", "HSE06-D3(BJ) single point of a molecule in VASP, after a rough start in RPBE (2 atoms): 30 s on 8 vCPUs (AMD EPYC).", "rev-vdW-DF2 single point in VASP, after a rough start in RPBE, 2 runs (126 to 128 atoms): 567 to 655 s each on 16 vCPUs (AMD EPYC, Intel Xeon).", "RPBE single point in VASP, after a rough start in RPBE, 2 runs (126 to 128 atoms): 493 to 566 s each on 16 vCPUs (AMD EPYC, Intel Xeon).", "HSE06-D3(BJ) single point in VASP, after a rough start in RPBE, 2 runs (126 to 128 atoms): 1,776 to 2,304 s each on 32 vCPUs (AMD EPYC).", "r²SCAN+rVV10 force constants by finite differences in VASP, 2 runs (126 to 128 atoms): 13,330 to 13,442 s each on 32 vCPUs (AMD EPYC).", "r²SCAN+rVV10 force constants by finite differences in VASP (2 atoms): 263 s on 8 vCPUs (AMD EPYC)."]}